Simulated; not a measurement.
{"formula": "Ti3CrCo2", "space_group": "Cmmm", "property": "orbital make-up of the electronic states", "method": {"name": "r²SCAN, with Löwdin's projections of the states", "program": "our DFT code", "known_error": "In our tests on 61 crystals, our DFT code and VASP agreed within 0.05 eV on a centre and 1 point on a share nine times in ten, but another choice of orbitals often changes a share by 10 to 60% of itself, and typically moves a centre by 0.1 eV, or by 0.3 for an early metal's d and 0.7 for a metal's p."}, "notes": ["Our DFT code projects the states on free atoms' orbitals, made orthogonal by Löwdin's method, and our own script averages over energy, so counts and shares are approximate.", "A shell's centre is the mean energy of the middle 80% of its filled states, over all its element's atoms, and its marks are the means around their 10% and 90% points. Its count includes its share of the bonds, so a formally empty shell has one too.", "Energies are from the Fermi level, and states are counted down to −12 eV, or −17 for Ti 3d and Cr 3d. A shell may have gaps between its marks, so its centre is a mean and needn't be a level. Weight in a distant band can pull a mark far out, and the centre too.", "Densities of states are of both spins, and are converged to about 5%, except beside narrow peaks and in dips. Those at the Fermi level are averaged over about 0.1 eV, so beside a steep edge they take in its tail.", "The rest of the states lies in shells that aren't named, such as most elements' outer s, or in no orbital, as between the atoms. Most metals' empty p shells aren't projected on, so their neighbours' counts and shares take in part of that weight.", "The remaining notes are on the crystal's structure and ground state.", "r²SCAN puts the magnetic metals Cr, Fe and Co too low in energy beside many of their compounds, so one that has been made can seem unstable, most of all where that element is among its competing phases.", "r²SCAN can give a metal moments that are too large, or that the real one lacks, and can choose the wrong order."], "values": {"filled_shells": {"Ti 3d": {"electrons_per_atom": 2.9, "centre_eV": -2.01, "lower_mark_eV": -3.8, "upper_mark_eV": -0.4}, "Cr 3d": {"electrons_per_atom": 5.3, "centre_eV": -1.6, "lower_mark_eV": -3.2, "upper_mark_eV": -0.4}, "Co 3d": {"electrons_per_atom": 7.8, "centre_eV": -2.45, "lower_mark_eV": -3.7, "upper_mark_eV": -1.2}}, "states_at_the_fermi_level_per_eV_per_atom": 0.77, "mean_states_per_eV_per_atom_in_ranges_from_the_fermi_level": {"−1.5 to 0 eV": 1.08, "−0.3 to 0 eV": 0.86, "0 to 0.3 eV": 0.77, "0 to 1.5 eV": 1.01}, "shares_at_the_fermi_level_percent": {"Ti 3d": 43, "Cr 3d": 24, "Co 3d": 15, "the rest": 18}, "states_at_the_fermi_level_per_eV_per_atom_of_its_element": {"Ti 3d": 0.66, "Cr 3d": 1.1, "Co 3d": 0.34}}, "structure": {"cell": {"a": 4.271, "b": 12.812, "c": 2.973}, "sites": [["Ti", "2a", 0, 0, 0], ["Ti", "4i", 0, 0.3323, 0], ["Cr", "2c", 0.5, 0, 0.5], ["Co", "4j", 0, 0.1662, 0.5]], "relaxed_in": "r²SCAN", "starting_structure": "a calculated one from the Alexandria database"}, "ground_state": {"method": "r²SCAN", "program": "our DFT code", "energy_above_hull_meV_per_atom": 52, "magnetic_order": "ferromagnetic"}, "notes_on_the_results": {"notes": ["Within 1.5 eV of the Fermi level the density of states, per eV and atom and averaged over about 0.1 eV, is highest (2.04) at −1.35 eV. Within 1.5 eV of the Fermi level it is lowest (0.53) at −0.70 eV."]}, "run_times": {"this_property": ["Our DFT code, r²SCAN single point with density of states (6 atoms, 972 k-points, 5,632-point k-mesh for the density of states, spin-polarised): 62 s on 16 vCPUs (AMD EPYC)."]}}